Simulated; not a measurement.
{"formula": "Sc4NiRh2Ag", "space_group": "R-3m", "property": "orbital make-up of the electronic states", "method": {"name": "r²SCAN, with Löwdin's projections of the states", "program": "our DFT code", "known_error": "In our tests on 61 crystals, our DFT code and VASP agreed within 0.05 eV on a centre and 1 point on a share nine times in ten, but another choice of orbitals often changes a share by 10 to 60% of itself, and typically moves a centre by 0.1 eV, or by 0.3 for an early metal's d and 0.7 for a metal's p."}, "notes": ["Our DFT code projects the states on free atoms' orbitals, made orthogonal by Löwdin's method, and our own script averages over energy, so counts and shares are approximate.", "A shell's centre is the mean energy of the middle 80% of its filled states, over all its element's atoms, and its marks are the means around their 10% and 90% points. Its count includes its share of the bonds, so a formally empty shell has one too.", "Energies are from the Fermi level, and states are counted down to −12 eV, or −17 for Sc 3d. A shell may have gaps between its marks, so its centre is a mean and needn't be a level. Weight in a distant band can pull a mark far out, and the centre too.", "Densities of states are of both spins, and are converged to about 5%, except beside narrow peaks and in dips. Those at the Fermi level are averaged over about 0.1 eV, so beside a steep edge they take in its tail.", "The rest of the states lies in shells that aren't named, such as most elements' outer s, or in no orbital, as between the atoms. Most metals' empty p shells aren't projected on, so their neighbours' counts and shares take in part of that weight.", "The d shell of Sc is wide enough to take in part of the neighbours' states, so its weight in the filled states and at the Fermi level can be too high."], "values": {"filled_shells": {"Sc 3d": {"electrons_per_atom": 1.8, "centre_eV": -2.28, "lower_mark_eV": -4.4, "upper_mark_eV": -0.4}, "Ni 3d": {"electrons_per_atom": 8.9, "centre_eV": -2.03, "lower_mark_eV": -3.0, "upper_mark_eV": -1.3}, "Rh 4d": {"electrons_per_atom": 8.4, "centre_eV": -2.79, "lower_mark_eV": -3.7, "upper_mark_eV": -1.7}, "Ag 4d": {"electrons_per_atom": 9.7, "centre_eV": -5.75, "lower_mark_eV": -5.9, "upper_mark_eV": -4.9}}, "states_at_the_fermi_level_per_eV_per_atom": 0.58, "mean_states_per_eV_per_atom_in_ranges_from_the_fermi_level": {"−1.5 to 0 eV": 0.51, "−0.3 to 0 eV": 0.57, "0 to 0.3 eV": 0.61, "0 to 1.5 eV": 0.91}, "shares_at_the_fermi_level_percent": {"Sc 3d": 43, "Rh 4d": 17, "Ni 3d": 9, "Ag 4d": 2, "the rest": 30}, "states_at_the_fermi_level_per_eV_per_atom_of_its_element": {"Sc 3d": 0.5, "Ni 3d": 0.41, "Rh 4d": 0.39, "Ag 4d": 0.079}}, "structure": {"cell": {"a": 4.589, "c": 22.565}, "sites": [["Sc", "6c", 0, 0, 0.12], ["Sc", "6c", 0, 0, 0.3712], ["Ni", "3a", 0, 0, 0], ["Rh", "6c", 0, 0, 0.2506], ["Ag", "3b", 0, 0, 0.5]], "relaxed_in": "r²SCAN", "starting_structure": "a calculated one from the Alexandria database"}, "ground_state": {"method": "r²SCAN", "program": "our DFT code", "energy_above_hull_meV_per_atom": 35, "magnetic_order": "none"}, "notes_on_the_results": {"notes": ["Within 1.5 eV of the Fermi level the density of states, per eV and atom and averaged over about 0.1 eV, is highest (1.47) at the upper end of that range. Within 1.5 eV of the Fermi level it is lowest (0.41) at −1.10 eV."]}, "run_times": {"this_property": ["Our DFT code, r²SCAN single point with density of states (8 atoms, 9×9×9 k-mesh, 17×17×17 k-mesh for the density of states): 28 s on 16 vCPUs (AMD EPYC)."]}}